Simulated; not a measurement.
{"formula": "Sr2Bi2O5", "space_group": "Pnma", "property": "barrier to an ion's migration", "of": {"ion": "Sr", "charge": 2, "mechanism": "vacancy", "path": "the easiest"}, "method": {"name": "r²SCAN in a supercell, on paths from nudged elastic bands in the learned potential PET-MAD", "program": "The DFT code, with UPET 0.3.1 and ASE 3.30 for the paths", "known_error": "For doubly charged ions in crystals without moments we have compared only four barriers with measurements, which plain r²SCAN missed by 0.1 to 0.3 eV, three of them too low."}, "notes": ["The barrier is the least energy, above the lowest form of one isolated vacancy, at which the hops that were found join into an endless path. The energy to make the vacancy, its binding to other defects, and zero-point motion are left out.", "The supercell has 72 atoms and repeats every 9.9 Å, with the crystal's lattice held. The vacancy is made by removing Sr²⁺, against a uniform background charge, so no polaron goes with it.", "The potential's own values and the size corrections come from structures that the learned potential PET-MAD relaxed and DFT didn't. The potential was trained on r²SCAN, and has no notion of charge.", "Each energy has its own size correction, for the strain between the defect and its periodic copies, which the potential finds in a cell of 288 atoms. By a sum over point charges, the charge's interaction with its copies makes the barrier too high by about 1.0 eV divided by the static permittivity, which wasn't calculated.", "The limiting hop is that of DFT's path, and needn't be the one that sets the potential's own barrier.", "An element's sites are numbered in the order in which the structure lists them.", "Fixed settings of the search for hops, unless a run says otherwise: BFGS relaxes the defect's forms to 0.015 eV/Å or for 150 steps, whichever comes first. A band starts with 5 to 9 images between its ends, and has springs of 1 eV/Å² and the improved tangent. FIRE moves it to 0.3 eV/Å or for 25 steps, and then, with its top image climbing and looser limits for the others, to 0.04 eV/Å or for 80 steps. A band that passes a resting place is split there. A top image that hasn't settled is then moved on its own, by BFGS. A hop is given up if its ends relax to other places, if over 0.12 eV/Å is left on its top image, or if an atom jumps over 2.2 Å between images. In a larger cell BFGS relaxes each form and saddle to 0.01 eV/Å or for 110 steps, with a saddle kept from moving along its band. Any band still running 120 minutes into the search is stopped, and so is any relaxation at 180 minutes.", "Fixed settings of DFT's correction of a hop: it takes up to 10 quasi-Newton steps, which start from the potential's force constants and move no atom over 0.2 Å. They end once the next is predicted to change the energy by under 0.02 eV, or 0.06 after the last that is allowed, and that change is added. A saddle whose first forces reach 0.15 eV/Å (rms) is also tested by a step off it.", "The values leave out spin–orbit coupling."], "caution": "Some of these results are doubtful; see the notes after them.", "values": {"barrier_eV": 1.41, "path_crosses_the_crystal": "along c", "hops_calculated_in_DFT": [{"between": "Sr2 and Sr1", "length_Å": 3.81, "direction": "along c", "saddle_above_the_lowest_form_eV": 1.14}, {"between": "Sr2 and Sr1", "length_Å": 3.87, "direction": "along c", "saddle_above_the_lowest_form_eV": 1.41}, {"between": "Sr1 and Sr1", "length_Å": 3.94, "saddle_above_the_lowest_form_eV": 1.51}], "energy_above_the_lowest_form_eV": {"Sr2": 0.0, "Sr1": 0.08}, "neighbours_of_the_moving_ion": {"at_the_limiting_saddle": "4 O at 2.24 to 2.61 Å, 2 more O at 3.09 Å and 2 Bi at 3.33 to 3.58 Å", "nearest_other_atom_there": "Sr at 3.44 Å", "nearest_O_there_had_they_not_moved": "2.02 to 2.55 Å", "nearest_O_when_it_is_on_its_lattice_site": "6 at 2.51 to 2.57 Å"}, "size_correction_in_the_barrier_eV": -0.3, "by_the_learned_potential_alone": {"barrier_eV": 1.4, "energies_along_the_limiting_hop_without_size_correction_eV": [0.02, 0.43, 1.37, 1.72, 1.7, 1.66, 1.2, 0.4, 0.0], "limiting_hop_bows_by_Å": 0.7}}, "structure": {"cell": {"a": 14.385, "b": 6.185, "c": 7.671}, "sites": [["Sr", "4c", 0.0533, 0.25, 0.1233], ["Sr", "4c", 0.0661, 0.25, 0.6267], ["Bi", "4c", 0.3089, 0.25, 0.369], ["Bi", "4c", 0.3161, 0.25, 0.8836], ["O", "4c", 0.258, 0.25, 0.6282], ["O", "8d", 0.0864, 0.5102, 0.3674], ["O", "8d", 0.0929, 0.511, 0.882]], "relaxed_in": "r²SCAN", "starting_structure": "a calculated one from the Materials Project"}, "ground_state": {"method": "r²SCAN", "program": "dft", "energy_above_hull_meV_per_atom": 0, "magnetic_order": "none"}, "notes_on_the_results": {"notes": ["As the potential relaxes it, without DFT, the vacancy is lowest at Sr2. It is 0.06 eV higher at Sr1.", "On the potential's vacancy and saddle, r²SCAN found forces of 0.10 eV/Å (rms). Relaxing them in r²SCAN moved atoms by up to 0.11 Å. That took 1 step for the vacancy and 1 step for the saddle.", "By the potential alone, on structures that it relaxed and with its size corrections, joining hops into one network in the bc plane takes 0.01 eV more than its own easiest path.", "Joining hops into one network in all three directions takes 5.40 eV, by a calculation that rests partly on structures which only the potential relaxed. The search tries no hop longer than 6.3 Å, and the 5.40 eV hop is nearly that long, so it may have missed a lower path.", "In the supercell the potential has 1.26 eV for the saddle that limits its own easiest path, and on the same structures, with no atom moved, a second potential, PET-OMat, has 1.13 eV.", "The search follows a limited number of forms and hops, and can miss a lower path. Of 8 candidate hops, 7 were followed to a saddle.", "The remaining notes are on the crystal's structure and ground state.", "Learned potentials relaxed some other structures of this formula and put them higher, and DFT didn't calculate them, so one may still be lower.", "Without spin–orbit coupling, a wide gap in r²SCAN of an oxide of Bi is typically within about 10% of the measured edge of absorption."]}, "run_times": {"this_property": ["The learned potential PET-MAD, relaxations and nudged elastic bands for a vacancy's hops (71 atoms, at least 7 paths, minima and saddles relaxed again with 287 atoms): 4.8 min on 16 vCPUs (AMD EPYC).", "The learned potential PET-MAD, finite-difference Hessian to precondition DFT's steps, 5 runs (71 atoms): 49 to 72 s each on 4 vCPUs (AMD EPYC), summing to 5.2 min.", "r²SCAN single point, 10 runs (71 atoms, 1 k-point, charged cell): 30 to 43 s each on 4 vCPUs (AMD EPYC), summing to 5.8 min.", "Together these used 2.0 vCPU-hours."]}}